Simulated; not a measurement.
{"formula": "Hf6Co7Al16", "space_group": "Fm-3m", "property": "Bader charges", "method": {"name": "r²SCAN, with Bader's analysis of the density", "program": "our DFT code", "known_error": "In our tests on over 100 crystals, our DFT code's and VASP's mean charges of an element differed by 0.01 e in the median, and by about 0.3 e at most, in perchlorates, where our DFT code's match a calculation with all the electrons."}, "notes": ["Sites are numbered by element in the order of the structure's list, and are given only where an element's atoms differ by 0.05 e or more.", "A Bader charge is not an oxidation state: in a salt it's usually smaller, and in an alloy it also counts how the atoms share the space.", "Our own script averages the atoms' charges, and gives any maximum of the density on a bond between two like atoms of a non-metal or metalloid to those atoms.", "Electrons between the atoms, as in an electride, count as an atom's unless the density has a maximum there.", "The values leave out spin–orbit coupling.", "The remaining notes are on the crystal's structure and ground state.", "r²SCAN can give a metal moments that are too large, or that the real one lacks, and can choose the wrong order."], "values": {"mean_charges_e": {"Hf": 1.16, "Co": -3.54, "Al": 1.11}, "charges_of_unlike_sites_e": {"Co1": -3.8, "Co2": -3.49, "Al1": 1.25, "Al2": 0.97}, "mean_basin_volumes_Å3": {"Hf": 16.1, "Co": 25.4, "Al": 9.3}}, "structure": {"cell": {"a": 11.923}, "sites": [["Hf", "24e", 0.3039, 0, 0], ["Co", "4a", 0, 0, 0], ["Co", "24d", 0, 0.25, 0.25], ["Al", "32f", 0.1183, 0.1183, 0.1183], ["Al", "32f", 0.3337, 0.3337, 0.3337]], "relaxed_in": "r²SCAN", "starting_structure": "a calculated one from the Materials Project"}, "ground_state": {"method": "r²SCAN", "program": "our DFT code", "energy_above_hull_meV_per_atom": 0, "magnetic_order": "ferrimagnetic"}, "run_times": {"this_property": ["Our DFT code, r²SCAN single point with Bader charges (29 atoms, 6×6×6 k-mesh, spin-polarised): 54 s on 16 vCPUs (AMD EPYC)."]}}